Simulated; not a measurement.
{"formula": "Sc3PSe2", "space_group": "C2/m", "property": "electric field gradients and quadrupole couplings", "method": {"name": "r²SCAN", "program": "dft", "known_error": "In our tests on 74 crystals, 83 quadrupole couplings of various elements lay typically 10% from the measured ones, and within 25% four times in five, though small ones can be far off."}, "notes": ["The gradients are for atoms at rest. Vzz is the tensor's principal value of largest size. A coupling is the size of eQVzz/h, for the isotope's tabulated quadrupole moment Q (Stone, IAEA, INDC(NDS)-0833, 2021). A site's number counts its element's sites in the structure's order."], "caution": "Some of these results are doubtful; see the notes after them.", "structure": {"cell": {"a": 6.616, "b": 11.453, "c": 6.678, "beta": 109.31}, "sites": [["Sc", "4i", 0.2742, 0, 0.7706], ["Sc", "8j", 0.2477, 0.3249, 0.7705], ["P", "4g", 0, 0.3329, 0], ["Se", "2a", 0, 0, 0], ["Se", "2d", 0, 0.5, 0.5], ["Se", "4h", 0, 0.1629, 0.5]], "relaxed_in": "r²SCAN", "starting_structure": "a calculated one from the Alexandria database"}, "values": {"sites": {"Sc1": {"Vzz_1e21_V_per_m2": 1.41, "asymmetry": 0.14, "Vzz_axis": "towards a neighbouring Se", "isotope": "45Sc", "quadrupole_coupling_size_MHz": 7.51, "highest_NQR_line_MHz": 1.61}, "Sc2": {"Vzz_1e21_V_per_m2": 1.49, "asymmetry": 0.23, "Vzz_axis": "towards a neighbouring Se", "isotope": "45Sc", "quadrupole_coupling_size_MHz": 7.92, "highest_NQR_line_MHz": 1.69}, "P": {"Vzz_1e21_V_per_m2": -0.05, "asymmetry": 0.63}, "Se1": {"Vzz_1e21_V_per_m2": -0.59, "asymmetry": 0.1}, "Se2": {"Vzz_1e21_V_per_m2": -3.28, "asymmetry": 0.01}, "Se3": {"Vzz_1e21_V_per_m2": 1.55, "asymmetry": 0.76}}}, "ground_state": {"method": "r²SCAN", "program": "dft", "energy_above_hull_meV_per_atom": 1, "magnetic_order": "none"}, "notes_on_the_results": {"notes": ["At P, Se1, Se2 and Se3, a coarser mesh of k-points may change the gradient by up to a quarter, or by 0.04 × 10²¹ V/m² where it is small."]}, "run_times": {"this_property": ["r²SCAN single point with electric field gradients, 2 runs (12 atoms): 15 s (448 k-points) and 22 s (768 k-points) on 16 vCPUs (AMD EPYC)."]}}